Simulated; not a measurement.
{"formula": "ZnB4O7", "space_group": "Cmcm", "property": "Bader charges", "method": {"name": "r²SCAN, with Bader's analysis of the density", "program": "our DFT code", "known_error": "In our tests on over 100 crystals, our DFT code's and VASP's mean charges of an element differed by 0.01 e in the median, and by about 0.3 e at most, in perchlorates, where our DFT code's match a calculation with all the electrons."}, "notes": ["A Bader charge is not an oxidation state: in a salt it's usually smaller, and in an alloy it also counts how the atoms share the space.", "Our own script averages the atoms' charges, and gives any maximum of the density on a bond between two like atoms of a non-metal or metalloid to those atoms.", "The remaining notes are on the crystal's structure and ground state.", "A real form can lie above another if it is made at high pressure or temperature. DFT can also misrank two forms, as r²SCAN puts rutile above anatase, and hcp Co above bcc.", "The gap in r²SCAN is typically 20 to 30% too narrow, by our tests."], "structure": {"cell": {"a": 10.813, "b": 6.482, "c": 5.163}, "sites": [["Zn", "4c", 0, 0.2336, 0.25], ["B", "8e", 0.2976, 0, 0], ["B", "8g", 0.1174, 0.8079, 0.25], ["O", "4c", 0, 0.9218, 0.25], ["O", "8g", 0.2203, 0.9759, 0.25], ["O", "16h", 0.1279, 0.317, 0.5219]], "relaxed_in": "r²SCAN", "starting_structure": "a calculated one from the Materials Project"}, "values": {"mean_charges_e": {"Zn": 1.44, "B": 2.44, "O": -1.6}, "mean_basin_volumes_Å3": {"Zn": 9.1, "B": 1.2, "O": 11.0}}, "ground_state": {"method": "r²SCAN", "program": "our DFT code", "energy_above_hull_meV_per_atom": 22, "magnetic_order": "none"}, "notes_on_the_results": {"notes": ["The remaining notes are on the crystal's structure and ground state.", "The crystal lies 22 meV per atom above another structure of this formula, one from the Materials Project in space group Pbca."]}, "run_times": {"this_property": ["Our DFT code, r²SCAN single point with Bader charges (24 atoms, 216 k-points): 40 s on 4 vCPUs (AMD EPYC)."]}}